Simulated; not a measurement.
{"formula": "MnFe(BO3)2", "space_group": "P-1", "property": "magnetocrystalline anisotropy and orbital moments", "method": {"name": "r²SCAN with spin–orbit coupling, in the projected form, by second variation, without the spins' canting", "program": "dft", "known_error": "Our tests hardly cover such a crystal, and so don't give its error. r²SCAN has no unique form for spins that can tilt. On 60 random magnets with small cells, in the DFT code but with older PAW data and coarser k-meshes, the spin–orbit part in its multicollinear form, which we trust less, differed from the projected form's by a median of 21%, and had the other sign for 6."}, "notes": ["None of the insulators with first-row d³ or high-spin d⁵ ions that we set against measurement had a measured anisotropy over 0.3 meV per magnetic atom. Where the calculated one was larger, PBE and r²SCAN have differed by as much as a factor of two or three.", "An element's sites are numbered as they come in the structure.", "The remaining notes are on the crystal's structure and ground state.", "In our tests on oxides, the gap in r²SCAN with a U missed measured ones by 0.5 eV on average, and was about as often too wide as too narrow.", "r²SCAN+U can choose the wrong magnetic order, or give one to a crystal that really has none.", "With a U, an order of the d orbitals can distort a crystal far more than it really does."], "caution": "Some of these results are doubtful; see the notes after them.", "values": {"anisotropy_constant_MJ_per_m3": 1.19, "anisotropy_energy_meV_per_magnetic_atom": 0.34, "easy_axis": "[1 −0.94 −0.42]", "hard_axis": "[−0.53 −0.64 1]", "direction_is_clear_of_the_known_error": null, "spin_magnetisation_T": 0.13, "orbital_moments_μB": {"spins along [1 −0.94 −0.42]": {"Mn": -0.023, "Fe": 0.019}, "spins along [1 0.56 0.73]": {"Mn": -0.004, "Fe": 0.018}}}, "structure": {"cell": {"a": 4.577, "b": 4.613, "c": 5.45, "alpha": 89.64, "beta": 66.17, "gamma": 61.84}, "sites": [["Mn", "1a", 0, 0, 0], ["Fe", "1g", 0, 0.5, 0.5], ["B", "2i", 0.488, 0.7596, 0.2478], ["O", "2i", 0.1981, 0.0521, 0.2423], ["O", "2i", 0.2102, 0.236, 0.7552], ["O", "2i", 0.4762, 0.471, 0.2603]], "relaxed_in": "r²SCAN+U (U = 1.7 eV on Mn and 2.5 eV on Fe)", "starting_structure": "a calculated one from the Open Quantum Materials Database"}, "ground_state": {"method": "r²SCAN+U", "program": "dft", "energy_above_hull_meV_per_atom": 10, "magnetic_order": "ferrimagnetic"}, "notes_on_the_results": {"notes": ["In the calculated order, spins are opposed in all of the Fe–Mn pairs at 3.56 Å and in all at 3.58 Å. The real crystal's pattern can be another.", "These values may be far off, even in sign, since it is an insulator whose Mn has 4 of one spin's d orbitals, and none of the other's, over 80% full.", "Spin–orbit coupling is added to the collinear state by second variation. In r²SCAN the spin moments within atomic spheres are Mn −3.28, Fe 3.91, O3 0.06, O2 0.07, O1 0.06 μB. This calculation leaves out the U, so its moments and gap differ from the ground state's. The magnetic atoms are taken to be those of Mn and Fe. Without spin–orbit coupling, and on a rough k-mesh, the gap is about 0.2 eV.", "The easiest direction comes out as [1 −0.94 −0.42]. Spins along [1 0.56 0.73] cost 0.336 meV per magnetic atom more, and along [−0.53 −0.64 1], the hardest, 0.364. The barrier between the first two is K = 1.19 MJ/m³. In our tests on insulators semilocal functionals have missed by as much as this K, so which direction is easiest is in some doubt.", "In meV per magnetic atom, the energy along [1 0.56 0.73] less that along [1 −0.94 −0.42] is made of +0.337 from spin–orbit coupling in second variation and +0.000 from the dipolar fields between the atoms (without a sample's shape). Half the change in each element's spin–orbit energy is Mn +0.347, Fe +0.004, B +0.000, O −0.012. That splits what two elements cause together equally between them, and would add up to the first part if second order were exact.", "Orbital moments are means over a site's atoms, projected on orthogonalised (Löwdin) atomic orbitals, in second variation, and positive where parallel to the atom's spin.", "The anisotropy field 2|K|/M would be 23.2 T and the hardness 9.49, but no field, magnetic hardness or energy product is given as a value where μ₀M is under 0.2 T.", "The dipolar part is summed over the spin density of the run without spin–orbit coupling. It leaves out each atom's field on itself, taking an atom to be all the points that lie nearest to it. With touching spheres as the atoms, it would be +0.006 meV per magnetic atom, in place of +0.000.", "In its projected form, r²SCAN sees the spin density only along the direction that is being tested, so a tilt of the spins away from that direction has no exchange field. Symmetry lets the spins cant when they lie along some of these directions. The projected form leaves out the energy of that canting, which can exceed the whole anisotropy, and reverse its sign. Second variation in the multicollinear form, which includes canting but can also give an ion a false anisotropy, above all one of spin ½, would make the whole energy along [1 0.56 0.73] less that along [1 −0.94 −0.42] +0.357 meV per magnetic atom, in place of +0.336.", "The finest k-mesh has 1,440 points, with a smearing of 0.05 eV. The directions are compared by their free energies at that smearing. The PAW data and the cutoff, of 594 eV, are the defaults of the DFT code.", "The anisotropy is for 0 K, and includes the dipolar energy. We haven't tested the orbital moments against measurements. The anisotropy belongs to the distorted crystal, and can be quite different in space group R-3, with which the relaxation began.", "The remaining notes are on the crystal's structure and ground state.", "The crystal's relaxation began in space group R-3 with 10 atoms in the primitive cell, and didn't keep that symmetry."]}, "run_times": {"this_property": ["r²SCAN single point (10 atoms, 180 k-points, spin-polarised): 27 s on 4 vCPUs (Intel Xeon).", "NumPy and SciPy, dipolar sum over the spin density: 6 s on 4 vCPUs (Intel Xeon).", "r²SCAN single point with force-theorem magnetic anisotropy, continued from the converged state, 2 runs (10 atoms, 180 k-points, 1,440-point k-mesh for the non-self-consistent bands, spin-polarised): 4.5 to 5.3 min each on 4 vCPUs (Intel Xeon).", "Together these used 42 vCPU-minutes."]}}